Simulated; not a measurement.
{"formula": "NaInBr3", "space_group": "R3", "property": "orbital make-up of the electronic states", "method": {"name": "r²SCAN+rVV10, with Löwdin's projections of the states", "program": "our DFT code", "known_error": "In our tests on 61 crystals, our DFT code and VASP agreed within 0.05 eV on a centre and 1 point on a share nine times in ten, but another choice of orbitals often changes a share by 10 to 60% of itself, and typically moves a centre by 0.1 eV, or by 0.3 for an early metal's d and 0.7 for a metal's p."}, "notes": ["Our DFT code projects the states on free atoms' orbitals, made orthogonal by Löwdin's method, and our own script averages over energy, so counts and shares are approximate.", "A shell's centre is the mean energy of the middle 80% of its filled states, over all its element's atoms, and its marks are the means around their 10% and 90% points. Its count includes its share of the bonds, so a formally empty shell has one too.", "Energies are from the valence-band top, and states are counted down to −17 eV. A shell may have gaps between its marks, so its centre is a mean and needn't be a level. Weight in a distant band can pull a mark far out, and the centre too.", "The shares of the highest filled and the lowest empty state are means over any states that are degenerate with them. Those within 0.3 eV can differ, since a flatter band nearby can outweigh that state.", "The rest of the states lies in shells that aren't named, such as most elements' outer s, or in no orbital, as between the atoms. Most metals' empty p shells aren't projected on, so their neighbours' counts and shares take in part of that weight.", "These states are calculated without spin–orbit coupling, which would split Br 4p and In 5p.", "The remaining notes are on the crystal's structure and ground state.", "The gap of a halide in r²SCAN+rVV10 is typically 25 to 35% too narrow, by our tests."], "values": {"filled_shells": {"In 5s": {"electrons_per_atom": 1.4, "centre_eV": -3.5, "lower_mark_eV": -8.0, "upper_mark_eV": -0.1}, "In 5p": {"electrons_per_atom": 1.2, "centre_eV": null, "lower_mark_eV": null, "upper_mark_eV": -2.2}, "Br 4p": {"electrons_per_atom": 5.5, "centre_eV": -2.38, "lower_mark_eV": -4.0, "upper_mark_eV": -1.5}}, "shares_within_0.3_eV_of_the_valence_band_top_percent": {"Br 4p": 51, "In 5s": 44, "In 5p": 2, "the rest": 3}, "shares_within_0.3_eV_of_the_conduction_band_bottom_percent": {"In 5s": 45, "Br 4p": 37, "In 5p": 9, "the rest": 9}, "shares_of_the_highest_filled_state_percent": {"Br 4p": 52, "In 5s": 45, "In 5p": 1, "the rest": 2}, "shares_of_the_lowest_empty_state_percent": {"In 5s": 43, "Br 4p": 34, "In 5p": 15, "the rest": 8}}, "structure": {"cell": {"a": 7.314, "c": 20.211}, "sites": [["Na", "3a", 0, 0, 0], ["Na", "3a", 0, 0, 0.4821], ["In", "3a", 0, 0, 0.1885], ["In", "3a", 0, 0, 0.6721], ["Br", "9b", 0.0032, 0.3086, 0.7447], ["Br", "9b", 0.035, 0.7271, 0.5887]], "relaxed_in": "r²SCAN+rVV10", "starting_structure": "a calculated one from the Alexandria database"}, "ground_state": {"method": "r²SCAN+rVV10", "program": "our DFT code", "energy_above_hull_meV_per_atom": 40, "magnetic_order": "none"}, "notes_on_the_results": {"notes": ["Part of In 5p lies far down, among the s bands, which pull its lower mark down to −14.7 eV, and can pull its centre too, which comes out at −6.14 eV, so neither is given as a value.", "The remaining notes are on the crystal's structure and ground state.", "Another structure of this formula, one built by analogy with a form of KInBr₃, in space group P-3, lies 18 meV per atom below the crystal."]}, "run_times": {"this_property": ["Our DFT code, r²SCAN+rVV10 single point with density of states (10 atoms, 4×4×4 k-mesh, 9×9×9 k-mesh for the density of states): 28 s on 16 vCPUs (Intel Xeon)."]}}